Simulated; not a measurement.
{"formula": "ScInVCl6", "space_group": "P-31c", "property": "altermagnetism and spin splitting", "method": {"name": "r²SCAN+U+rVV10 (U = 1 eV on V)", "program": "dft", "known_error": "Its classing of a given order agreed with a second analysis for all 137 antiferromagnets in our tests, so it is as sure as the calculated order and structure."}, "notes": ["These values belong to the calculated collinear order, which may well not be the real one, and another order would have others.", "The remaining notes are on the crystal's structure and ground state.", "In our tests on five chlorides and bromides, the gap in r²SCAN with a U was up to 1.5 eV too narrow.", "r²SCAN+U+rVV10 can choose the wrong magnetic order, or give one to a crystal that really has none."], "caution": "The crystal's structure or ground state is in some doubt; see the notes after the results.", "structure": {"cell": {"a": 6.419, "c": 13.891}, "sites": [["Sc", "2c", "1/3", "2/3", 0.25], ["In", "2b", 0, 0, 0], ["V", "2d", "2/3", "1/3", 0.25], ["Cl", "12i", 0.0001, 0.3663, 0.6472]], "relaxed_in": "r²SCAN+U+rVV10 (U = 1 eV on V)", "starting_structure": "a calculated one from the Alexandria database"}, "values": {"is_altermagnet": false, "largest_spin_moment_within_a_sphere_μB": 2.48}, "ground_state": {"method": "r²SCAN+U+rVV10", "program": "dft", "energy_above_hull_meV_per_atom": 21, "magnetic_order": "antiferromagnetic", "kind_of_order_is_decided_in_this_method": false}, "notes_on_the_results": {"notes": ["In the calculated order, spins are parallel out to 6.42 Å, and opposed in all of the V–V pairs at 7.87 Å and in all at 10.16 Å. The real crystal's pattern can be another.", "It isn't an altermagnet, since an inversion takes one spin's atoms to the other's, which makes the two spins' bands the same at every k-point. None of the orders that were searched is one.", "The remaining notes are on the crystal's structure and ground state.", "The magnetic order is undecided, since the lowest states are too close to rank with confidence.", "The gap depends on the order: in r²SCAN+U+rVV10 and on the same k-points, another state, with a net moment of 3.0 μB per formula unit, has a gap that is 0.15 eV narrower."]}}